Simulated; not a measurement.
{"fragment": "Al(C2H5)3Br", "formula": "AlC6H15Br", "face": "Al₃Ta(110)", "about": "Part of a network of reactions for the thermal atomic layer deposition of Al3Ta on itself. The slab was cut from the crystal at rev-vdW-DF2's lattice (a = 3.846, c = 8.550 Å), and is 8.1 Å thick, with its lowest 57% of atoms held and Al outermost. In rev-vdW-DF2 it had the lowest surface energy of 23 endings of 9 low-index faces that aren't polar, each in its smallest cell, at chemical potentials midway between those of the film's equilibria with its two neighbouring solids. In rev-vdW-DF2's tests of this slab with Cl, CO and an adatom, a finer k-mesh than the energies' moved an energy of adsorption by up to 0.01 eV (0.7%), a wider cell (where the site was the same) by 0.01 eV (0.6%), and more held layers by 0.04 eV (2.3%), where the percentages are of those energies' mean size.", "method": "Plane-wave PAW DFT. rev-vdW-DF2 made the structures and vibrations, from starts that learned potentials proposed, and r²SCAN+rVV10, optB88-vdW and RPBE are single points on those structures. optB88-vdW is close kin to rev-vdW-DF2, so their agreement shows little, and RPBE has no dispersion, so it binds large fragments too weakly. A star marks what is adsorbed. Each fragment is alone in its cell on a clean face, where a film that grows is crowded and rough. Energies are electronic, with no zero-point energy unless they say so. The slab is Al66Ta18, with its lowest 48 atoms held, in a cell of 1.40 nm² by 27.5 Å, with a dipole correction. Its k-mesh is 2×2 shifted for structures and 3×3 for energies, which are extrapolated from a Gaussian smearing of 0.2 eV. Each energy had a search for lower electronic states. rev-vdW-DF2's also tested for a magnet, and the other methods have spin only where it found one. Free molecules and solids were relaxed in rev-vdW-DF2 too, in cells and meshes of their own, and each method has one cutoff for them and the slab. Atoms count as bonded within 1.22 times the sum of their covalent radii plus 0.1 Å, and hollows of different stacking aren't told apart. Wavenumbers are with the slab held still, so by the reduced mass the stretch of a bond to one of its atoms is too low, by up to about half where that atom is much the lighter.", "search": "The learned potential PET-MAD relaxed 64 starts, which were made by docking it at random sites. It then tried 32 changes to the lowest. Another learned potential relaxed 96 more starts. DFT relaxed 4 of the proposed structures.", "known_errors": ["Against 9 binding energies of H, O and small molecules on Ru, Rh and Ir, derived from measurements, the mean absolute error was 0.33 eV (29% of the mean size) in rev-vdW-DF2, 0.49 (43%) in r²SCAN+rVV10, 0.33 (29%) in optB88-vdW and 0.29 (25%) in RPBE. In rev-vdW-DF2, all of them were too strong. RPBE's error is mostly that of NH₃ and two alkanes, which it binds too weakly or not at all. In rev-vdW-DF2, 7 differences between them of over 0.2 eV (0.61 on average) were 25% off, and 100% had the right sign. So rev-vdW-DF2 missed our pass mark (0.2 eV and 25%, with differences under 50% off and 85% right in sign). Trends between faces are barely tested. No measured case had a halogen, a precursor or a large ligand, or was on Mo or a compound.", "In all 26 whole reactions that were checked against tabulated enthalpies (of metal halides, carbonyls and RuO₄), all four methods put the way from the gaseous precursor to the film too far uphill, by a mean 1.6 to 1.9 eV a molecule (47% to 57% of the mean size). Their spread doesn't show this error, and how it's shared among the steps is unknown.", "A random 75 early fragments were searched again, about three times as hard and from another seed. In rev-vdW-DF2 that found a state over 0.1 eV lower (3% of a mean formation energy) in 6 of them, by at most 0.8 eV. The larger ones among them had had about 50 to 65 starts on PET-MAD, where later ones have 112."], "first_starts_that_became_something_else_on_PET-MAD": {"Al(C2H5)2Br* + C2H5*": 12, "Al(C2H5)Br* + 2 C2H5*": 4, "Al(C2H5)2* + C2H5* + Br*": 4, "Al(C2H5)3* + Br*": 2}, "formation_energy_eV": {"reaction": "Al(solid) + HBr(g) + 6 CH4(g) → Al(C2H5)3Br* + 5 H2(g)", "rev-vdW-DF2": 1.63, "r²SCAN+rVV10": 2.01, "optB88-vdW": 1.22, "RPBE": 3.46, "range": "2.24 eV, 108% of their mean size (0.79 eV without RPBE)", "signs": "agree"}, "in_rev-vdW-DF2": {"bonded": "Br to 1 Al; C to 1 Al", "bonds_to_the_slab_Å": {"Br2–Al(s)": [2.54], "C17–Al(s)": [2.55]}, "own_bonds_Å": {"Al1–Br2": 2.57, "Al1–C3": 1.98, "C3–C6": 1.54, "Al1–C10": 1.98, "C10–C13": 1.54, "Al1–C17": 2.03, "C17–C20": 1.52}, "bader_charge_e": -0.88, "bader_charges_e": {"Al1": 2.25, "Br2": -0.81, "C3": -0.64, "C6": 0.03, "C10": -0.65, "C13": 0.03, "C17": -0.66, "C20": 0.02}, "work_function_eV": {"clean": 4.01, "with_it": 4.42}, "largest_move_of_a_slab_atom_Å": 0.14, "poses_and_their_eV_above_it_on_the_structures_mesh": [["Br to 1 Al; C to 1 Al", 0.0], ["Br to 1 Al", 0.0], ["Br to 1 Al", 0.06]], "structure_Å": "Al1 0.00 0.00 4.12; Br2 2.07 -0.16 2.61; C3 0.23 1.79 4.93; H4 -0.54 1.94 5.71; H5 1.19 1.83 5.48; C6 0.17 2.95 3.91; H7 0.33 3.93 4.38; H8 0.94 2.83 3.13; H9 -0.80 2.99 3.40; C10 0.02 -1.74 5.07; H11 -0.77 -1.72 5.85; H12 0.97 -1.85 5.63; C13 -0.19 -2.95 4.15; H14 0.58 -2.99 3.36; H15 -1.17 -2.90 3.63; H16 -0.16 -3.91 4.69; C17 -1.37 0.05 2.62; H18 -1.18 -0.90 2.09; H19 -1.01 0.94 2.06; C20 -2.80 0.20 3.11; H21 -3.56 0.33 2.31; H22 -3.12 -0.68 3.69; H23 -2.91 1.09 3.76; Al(s) 1.52 0.04 0.13; Al(s) -1.23 0.06 0.08"}, "run_times": ["a search for a fragment's poses with the learned potential PET-MAD (107 atoms): 505 s on 16 vCPUs (AMD EPYC).", "relaxations with a learned potential, and not DFT (107 atoms): 25 s on one shared H100.", "rev-vdW-DF2 relaxation of a slab, 5 runs (84 to 107 atoms): 35 to 948 s each on 16 vCPUs (AMD EPYC, Intel Xeon).", "rev-vdW-DF2 single point on a slab, with a search for lower electronic states, 4 runs (84 to 107 atoms): 17 to 401 s each on 16 vCPUs (AMD EPYC, Intel Xeon).", "r²SCAN+rVV10 single point on a slab, with a search for lower electronic states, 2 runs (84 to 107 atoms): 101 to 515 s each on 16 vCPUs (AMD EPYC, Intel Xeon).", "optB88-vdW single point on a slab, with a search for lower electronic states, 2 runs (84 to 107 atoms): 38 to 76 s each on 16 vCPUs (AMD EPYC, Intel Xeon).", "RPBE single point on a slab, with a search for lower electronic states, 2 runs (84 to 107 atoms): 43 to 48 s each on 16 vCPUs (AMD EPYC).", "rev-vdW-DF2 force constants of an adsorbate by finite differences in the DFT code, 4 runs (107 atoms): 566 to 2,594 s each on 16 vCPUs (AMD EPYC, Intel Xeon)."]}